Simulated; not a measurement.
{"formula": "RhPd8Zn2", "space_group": "C2/m", "property": "relaxed structure and formation energy", "method": {"name": "r²SCAN", "program": "dft", "known_error": "On alloys and other crystals with few anions or none in our tests, it missed measured formation enthalpies by 0.05 eV per atom and volumes by 1.5% on average. Its competing phases and elements may have used any of our builds. Put on one zero, their energies agreed within 0.13 meV per atom in nine of ten, but about one magnetic run in fifty ended in another state."}, "notes": ["A learned potential took the relaxation's first steps, and DFT finished it. No distortion of lower symmetry was looked for, except any that an order of spins or orbitals brings, so the crystal may be unstable against one.", "The hull is built from a list of measured and predicted phases of these elements, in the same method. Most of those were relaxed by a learned potential and then loosely by DFT, which in a few left the potential's cell as it was.", "In our tests the cohesive energies of 22 transition metals missed by 0.4 eV per atom on average, and a compound carries its elements' errors in proportion.", "The states at the Fermi level are averaged over about 0.1 eV.", "A label such as Pd1 counts that element's sites, in the structure's order.", "The formation energy is relative to fcc Rh, fcc Pd (ferromagnetic in r²SCAN, unlike the real metal; the moments lower that metal by about 10 meV per Pd atom) and hcp Zn.", "Our list of phases has no other structure of this formula, so none was compared.", "The calculation leaves out spin–orbit coupling, which is strong on Rh, and can change or remove the moments, and with them the order and any gap."], "caution": "Some of these results are doubtful; see the notes after them.", "structure": {"cell": {"a": 14.002, "b": 3.871, "c": 6.105, "beta": 105}, "sites": [["Rh", "2a", 0, 0, 0], ["Pd", "4i", 0.0909, 0, 0.4468], ["Pd", "4i", 0.1807, 0, 0.9142], ["Pd", "4i", 0.273, 0, 0.3653], ["Pd", "4i", 0.4564, 0, 0.2635], ["Zn", "4i", 0.3628, 0, 0.8171]], "relaxed_in": "r²SCAN", "before_relaxation": {"source": "a calculated one from the Alexandria database", "space_group": "C2/m", "cell": {"a": 14.091, "b": 3.938, "c": 6.155, "beta": 105.34}, "sites": [["Rh", "2a", 0, 0, 0], ["Pd", "4i", 0.0907, 0, 0.4475], ["Pd", "4i", 0.1807, 0, 0.9124], ["Pd", "4i", 0.2727, 0, 0.3655], ["Pd", "4i", 0.4563, 0, 0.2638], ["Zn", "4i", 0.3627, 0, 0.8174]]}}, "values": {"formation_energy_eV_per_atom": -0.222, "energy_above_hull_meV_per_atom": 42, "cohesive_energy_eV_per_atom": 3.97, "band_gap_eV": 0.0, "states_at_fermi_level_per_eV_per_atom": 0.97, "unenhanced_sommerfeld_coefficient_mJ_per_K2_per_mol_of_atoms": 2.28, "density_g_per_cm3": 11.27, "volume_Å3_per_atom": 14.53, "magnetic_order": "ferromagnetic", "kind_of_order_is_decided_in_this_method": false, "net_moment_μB_per_formula_unit": 1.63, "dimensions_of_bonding": 3, "is_polar": false, "nearest_neighbours_Å": {"Rh–Pd": 2.69, "Pd–Zn": 2.7}, "neighbours": {"Rh": "8 Pd (4 at 2.69, 2 at 2.70 and 2 at 2.71 Å) and 4 Zn at 2.75 Å [cuboctahedron]", "Pd1": "1 Rh at 2.70 Å, 2 Zn at 2.70 Å and 9 Pd at 2.72 to 2.81 Å [cuboctahedron]", "Pd2": "3 Zn (2 at 2.71 and 1 at 2.76 Å), 1 Rh at 2.71 Å and 8 Pd at 2.72 to 2.80 Å [cuboctahedron]", "Pd3": "3 Zn (1 at 2.72 and 2 at 2.74 Å) and 9 Pd at 2.72 to 2.79 Å [cuboctahedron]", "Pd4": "2 Rh at 2.69 Å, 2 Zn at 2.70 Å and 8 Pd at 2.73 to 2.83 Å [cuboctahedron]", "Zn": "10 Pd at 2.70 to 2.76 Å and 2 Rh at 2.75 Å [cuboctahedron]"}, "shortest_distances_of_other_pairs_Å": {"Rh–Rh": 3.87, "Zn–Zn": 3.87}, "lowest_mixture_of_other_formulas": [{"formula": "Pd8Zn", "space_group": "I4/mmm", "share_of_atoms": 0.545, "formation_energy_eV_per_atom": -0.166, "structure_is_from": "OQMD"}, {"formula": "Pd2Zn", "space_group": "Pnma", "share_of_atoms": 0.364, "formation_energy_eV_per_atom": -0.48, "structure_is_from": "the Materials Project"}, {"formula": "Rh", "share_of_atoms": 0.091}], "energy_above_that_mixture_meV_per_atom": 42}, "notes_on_the_results": {"notes": ["The magnetic order is undecided, since the lowest states are too close to rank with confidence. DFT often gives a metal weak moments that the real one lacks, so this one's may not be real."]}, "run_times": {"relaxation_and_ground_state": ["The learned potential PET-MAD, first guess at the structure, which DFT may not use (11 atoms): 11 s on 4 vCPUs (AMD EPYC).", "r²SCAN single point, 2 runs (11 atoms): 9 s (200 k-points, light settings) and 22 s (72 k-points, spin-polarised) on 4 vCPUs (AMD EPYC).", "r²SCAN single point, 13 runs: from 9 s (11 atoms, 240 k-points, spin-polarised, light settings) to 87 s (22 atoms, 120 k-points, spin-polarised, light settings) on 16 vCPUs, summing to 5.4 min.", "r²SCAN relaxation, 4 runs: from 9 s (11 atoms, 240 k-points, 5 steps) to 64 s (22 atoms, 320 k-points, spin-polarised, 5 steps) on 16 vCPUs (AMD EPYC), summing to 2.2 min.", "r²SCAN single point (22 atoms, 120 k-points, spin-polarised, light settings): 71 s on 16 vCPUs (AMD EPYC).", "r²SCAN single point with band energies (11 atoms, 640 k-points, bands at 372 k-points, spin-polarised): 45 s on 16 vCPUs (AMD EPYC).", "Together these used 2.6 vCPU-hours."]}}